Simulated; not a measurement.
{"formula": "Fe3Ni8", "space_group": "C2/m", "property": "plasma frequency and Fermi velocity", "method": {"name": "r²SCAN", "program": "The DFT code and BoltzTraP2 26.3.1", "known_error": "In our tests on 28 metals, its plasma frequencies missed the measured ones by 13% in the median and were mostly too high, most of all in the magnets Fe and FeSn, at 1.7 and 2.6 times the measured."}, "notes": ["BoltzTraP2 interpolated the bands from 10386 irreducible k-points. The sums over the Fermi surface are at 300 K, without spin–orbit coupling. The plasma frequency is Drude's, unscreened. All electrons are taken to have one mean free path λ, which isn't calculated. Correlations that make electrons heavier are left out.", "These are the figures of the magnetic order that is given, and can change much with that order.", "The remaining notes are on the crystal's structure and ground state.", "r²SCAN puts the magnetic metals Cr, Fe and Co too low in energy beside many of their compounds, so one that has been made can seem unstable, most of all where that element is among its competing phases.", "r²SCAN can give a metal moments that are too large, or that the real one lacks, and can choose the wrong order."], "structure": {"cell": {"a": 7.883, "b": 3.489, "c": 9.021, "beta": 105.44}, "sites": [["Fe", "2a", 0, 0, 0], ["Fe", "4i", 0.0934, 0, 0.6394], ["Ni", "4i", 0.1828, 0, 0.2709], ["Ni", "4i", 0.273, 0, 0.9098], ["Ni", "4i", 0.3654, 0, 0.5484], ["Ni", "4i", 0.4553, 0, 0.1827]], "relaxed_in": "r²SCAN", "starting_structure": "a calculated one from the Alexandria database"}, "values": {"plasma_frequency_eV": 5.76, "rms_fermi_velocity_1e5_m_per_s": 4.09, "resistivity_times_mean_free_path_1e-16_ohm_m2": 9.95, "lowest_plasma_frequency_eV": 5.68, "highest_plasma_frequency_eV": 5.86, "resistivity_times_mean_free_path_along_best_axis_1e-16_ohm_m2": 9.39, "resistivity_times_mean_free_path_along_worst_axis_1e-16_ohm_m2": 10.7, "spin_polarisation_of_current_percent": 82}, "ground_state": {"method": "r²SCAN", "program": "dft", "energy_above_hull_meV_per_atom": 33, "magnetic_order": "ferromagnetic"}, "notes_on_the_results": {"notes": ["The plasma frequency is 5.86 eV along a, 5.73 normal to the ab plane and 5.68 along b, with a root mean square of 5.76.", "The resistivity times λ is 9.39 × 10⁻¹⁶ Ω m² along b, 9.84 at 23° from the normal to the bc plane and 10.7 at 23° from c, with a harmonic mean of 9.95.", "The mean plasma frequency is 5.49 eV for the majority spin and 1.74 eV for the minority spin, which add in squares. In these sums the two spins have 0.14 and 0.69 states per eV and atom, with root-mean-square velocities of 9.48 and 1.35 × 10⁵ m/s. With one relaxation time, the current's spin polarisation is 82%, in favour of the majority spin."]}, "run_times": {"this_property": ["r²SCAN single point with band energies, 53 runs (11 atoms, 800 k-points, spin-polarised): from 31 s (bands at 335 k-points) to 71 s (bands at 331 k-points) on 16 vCPUs, summing to 38 min.", "BoltzTraP2, band interpolation and Boltzmann transport, 3 runs (11 atoms): from 24 s (17 bands, 198 irreducible k-points) to 39 s (20 bands, 1,366 irreducible k-points) on 4 vCPUs (AMD EPYC), summing to 91 s.", "BoltzTraP2, band interpolation and Boltzmann transport, 2 runs (11 atoms, 20 bands): 78 s (3,634 irreducible k-points) and 6.5 min (10,386 irreducible k-points) on 32 vCPUs (Intel Xeon).", "Together these used 14 vCPU-hours."]}}